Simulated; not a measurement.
{"formula": "Hf4TaFe5", "space_group": "P4/mmm", "property": "altermagnetism and spin splitting", "method": {"name": "r²SCAN", "program": "dft", "known_error": "Its classing of a given order agreed with a second analysis for all 137 antiferromagnets in our tests, so it is as sure as the calculated order and structure."}, "notes": ["In the calculated order, spins are parallel out to 2.93 Å, and opposed in half of the Fe1–Fe1 pairs at 3.11 Å and in half of the Fe2–Fe2 pairs at 3.11 Å. An element's sites are numbered as they come in the structure. The real crystal's pattern can be another.", "The values leave out spin–orbit coupling.", "The remaining notes are on the crystal's structure and ground state.", "r²SCAN puts the magnetic metals Cr, Fe and Co too low in energy beside many of their compounds, so one that has been made can seem unstable, most of all where that element is among its competing phases.", "r²SCAN can give a metal moments that are too large, or that the real one lacks, and can choose the wrong order."], "caution": "The crystal's structure or ground state is in some doubt; see the notes after the results.", "values": {"is_altermagnet": false, "largest_spin_moment_within_a_sphere_μB": 1.35}, "structure": {"cell": {"a": 3.11, "c": 15.724}, "sites": [["Hf", "2g", 0, 0, 0.1992], ["Hf", "2g", 0, 0, 0.3996], ["Ta", "1a", 0, 0, 0], ["Fe", "1d", 0.5, 0.5, 0.5], ["Fe", "2h", 0.5, 0.5, 0.0933], ["Fe", "2h", 0.5, 0.5, 0.2978]], "relaxed_in": "r²SCAN", "starting_structure": "a calculated one from the Alexandria database"}, "ground_state": {"method": "r²SCAN", "program": "dft", "energy_above_hull_meV_per_atom": 77, "magnetic_order": "antiferromagnetic"}, "notes_on_the_results": {"notes": ["It isn't an altermagnet, since a translation takes one spin's atoms to the other's, which makes the two spins' bands the same at every k-point. None of the orders that were searched is one.", "The remaining notes are on the crystal's structure and ground state.", "In its magnetic order, a distortion strains the crystal by up to 0.8%, which is averaged out in the structure that is given."]}}